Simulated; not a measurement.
{"step": "Rh(cod)(Cp)* → Rh(cod)* + (Cp)*", "covered_by": "NH*, 14 in the cell, or 7.9 a nm²", "abbreviations": {"cod": "1,5-cyclooctadiene, C8H12", "Cp": "cyclopentadienyl, C5H5"}, "face": "Rh(211)", "about": "Part of a network of reactions for the thermal atomic layer deposition of Rh on itself. The slab was cut from the crystal at rev-vdW-DF2's lattice (a = 3.811 Å), and is 8.4 Å thick, with its lowest 50% of atoms held. It has (111) terraces three atoms wide, between (100) steps. In rev-vdW-DF2's tests of this slab with Cl, CO and an adatom, a finer k-mesh than the energies' moved an energy of adsorption by up to 0.02 eV (1.3%), a wider cell (where the site was the same) by 0.006 eV (0.4%), and more held layers by 0.03 eV (1.7%), where the percentages are of those energies' mean size. The clean slab has no moment in rev-vdW-DF2, but r²SCAN+rVV10 has a magnetic state that is 2 meV an atom lower, which isn't used.", "method": "Plane-wave PAW DFT in our DFT code. rev-vdW-DF2 made the structures and vibrations, from starts that learned potentials proposed, and r²SCAN+rVV10, optB88-vdW and RPBE are single points on those structures. optB88-vdW is close kin to rev-vdW-DF2, so their agreement shows little. RPBE has no dispersion, so it binds large fragments too weakly, to the slab and to each other. A star marks what is adsorbed. Energies are electronic, with no zero-point energy unless they say so. PET-MAD ran with D3 dispersion. The slab is Rh120, with its lowest 60 atoms held, in a cell of 1.78 nm² by 27.5 Å, with a dipole correction. Its k-mesh is 2×2 shifted for structures and 2×2 shifted for energies, which are extrapolated from a Gaussian smearing of 0.2 eV. Each energy had a search for lower electronic states. rev-vdW-DF2's also tested for a magnet, and the other methods have spin only where it found one. In a bond or a structure the slab's atoms are marked (s) and the layer's (l), and z is from the slab's highest atom under the layer alone. Atoms count as bonded within 1.22 times the sum of their covalent radii plus 0.1 Å, and hollows of different stacking aren't told apart. Wavenumbers are with the slab held still, so by the reduced mass the stretch of a bond to one of its atoms is too low, by up to about half where that atom is much the lighter. The layer is held still too, so the stretch of a heavy atom's bond to one of its light atoms can be several times too low. The layer's copies are spectators, and whatever the equation names is added to them. Every structure has that same count, which stay whole on the slab but are arranged anew, and its energy is taken against the layer alone, as its own search arranged it, which needn't be the lowest way. What is added can squeeze the spectators into the rest of a small cell, which can cost more than on a wide face at this coverage. Only a metal atom that is added, bare or in a complex, may bond to spectators, and not if one of its ligands is their like. Any other bond to one counts as another species, and so as another step. Whether such a layer would form, or last at a process's temperature, isn't tested here. Each reactant and product is at its lowest found, in a cell of its own with the whole layer. But Rh(cod)(Cp)* was sought by landing the free molecule, so a lower form may lie behind a barrier. A path may pass through such a form, and the values still count from the given one.", "the_layer_alone_in_rev-vdW-DF2": {"copies_by_their_bonds": {"N to 3 Rh": 10, "N to 4 Rh": 4}}, "search": "The learned potential PET-MAD began 32 scans, tried tops in 64 further arrangements of the spectators, and refined the lowest. DFT tried 1 of its lowest paths, and a lower one may exist. Moves between sites, of the spectators too, are taken to be faster than the step.", "known_errors": ["Against 15 barriers of small molecules on Ru, Rh, Ir and NiAl, derived from measurements (three are those of functionals that match molecular beams, one of them RPBE), the mean absolute error was 0.41 eV (46% of the mean size) in rev-vdW-DF2, 0.50 (55%) in r²SCAN+rVV10, 0.35 (39%) in optB88-vdW and 0.16 (18%) in RPBE. On average rev-vdW-DF2 put the 7 from the gas 0.56 eV (77%) too low, the 5 splittings on the surface 0.29 eV (31%) too low and the 3 recombinations 0.28 eV (22%) too high. In rev-vdW-DF2, 29 differences between them of over 0.2 eV (0.87 on average) were 58% off, and 86% had the right sign. So rev-vdW-DF2 missed our pass mark (0.2 eV and 25%, with differences under 50% off and 85% right in sign). RPBE met it. Trends between faces are barely tested. No measured case had a halogen, a precursor or a large ligand, or was on Mo or a silicide.", "In all 26 whole reactions that were checked against tabulated enthalpies (of metal halides, carbonyls and RuO₄), all four methods put the way from the gaseous precursor to the film too far uphill, by a mean 1.6 to 1.9 eV a molecule (47% to 57% of the mean size). Their spread doesn't show this error, and how it's shared among the steps is unknown.", "That check is of clean faces. Among spectators only two values were checked, water's binding among O on Ru and CO's barrier to burning among O on Rh (with 0.44 of a layer, against the measured 0.5), and the mean absolute error was 0.18 eV (20% of the mean size) in rev-vdW-DF2, 0.33 (37%) in r²SCAN+rVV10, 0.18 (21%) in optB88-vdW and 0.27 (30%) in RPBE. These are too few for a pass.", "A lower arrangement may exist. A fragment that is no step's reactant has seldom had such a start.", "Of 161 random states and tops on covered faces, a search twice as long from another seed found one lower by over 0.1 eV for 29 (18%), by 1.12 eV at most, and only a higher one for 25. It found one for 1 of the 2 that had none.", "In 14 random cases with no spin in the narrower cells, VASP's r²SCAN+rVV10 gave the saddles' heights over their two ends within 0.008 eV of this program's on average (1.0% of their mean size), and 0.04 eV at worst."], "outcome": "The top is a saddle that was converged on DFT's forces, with a negative curvature along its mode. DFT relaxations from its two sides gave the structures before and after it. Those could stop at 0.05 eV/Å, so either may be a shelf and no true minimum.", "top_above_the_reactants_eV": {"covered": {"r²SCAN+rVV10": 1.94, "optB88-vdW": 2.05, "RPBE": 3.55}, "clean": {"rev-vdW-DF2": 0.24, "r²SCAN+rVV10": 0.31, "optB88-vdW": 0.18, "RPBE": 0.09}}, "top_above_the_free_molecule_eV": {"covered": {"r²SCAN+rVV10": 0.66, "optB88-vdW": 0.82, "RPBE": 4.05, "signs": "agree"}, "clean": {"rev-vdW-DF2": -2.93, "r²SCAN+rVV10": -3.45, "optB88-vdW": -2.89, "RPBE": 0.27}}, "rise_of_the_top_from_the_clean_face_eV": {"r²SCAN+rVV10": 4.12, "optB88-vdW": 3.7, "RPBE": 3.78, "signs": "agree"}, "rates": {"about": "By transition-state theory, at kT/h over the highest in free energy of the top and the two sides, with no tunnelling, diffusion or count of equivalent paths. Where two fragments meet, a constant is per site, and is to be multiplied by both coverages. The adsorbate's atoms vibrate harmonically on a rigid slab, with imaginary modes and those under 50 cm⁻¹ raised to that, which understates the entropy of what is loosely bound. They leave out the layer's own vibrations and the entropy of its arrangements. The products apart have no energy here, so no rise to them is counted.", "°C": [200, 300, 400], "forward": {"rev-vdW-DF2_zero_point_change_to_the_top_eV": -0.06, "rev-vdW-DF2_prefactor_over_the_top_at_300_°C_per_s": "7.3e+11", "log10_rate_constant_per_s": {"rev-vdW-DF2": [-9.9, -6.1, -3.4], "r²SCAN+rVV10": [-8.2, -4.7, -2.2], "optB88-vdW": [-9.4, -5.6, -3.0], "RPBE": [-25.4, -18.8, -14.2], "range": [17.2, 14.1, 12.0], "range_without_RPBE": [1.7, 1.4, 1.2]}}, "from_the_gas": {"about": "Of an ideal gas that is trapped at every collision, and then either leaves or takes this step, on 15 sites a nm². It assumes a free way to where the path begins, which may be a ready hole in the layer, so the real chance may be orders of magnitude lower.", "collisions_per_site_and_s_at_10_Pa": [4900.0, 4400.0, 4100.0], "log10_chance_per_collision_if_the_way_in_is_free": {"rev-vdW-DF2": [-17.7, -15.6, -14.0], "r²SCAN+rVV10": [-13.2, -11.8, -10.8], "optB88-vdW": [-14.8, -13.2, -12.0], "RPBE": [-49.3, -41.6, -36.2], "range": [36.1, 29.8, 25.4], "range_without_RPBE": [4.5, 3.8, 3.2]}}}, "in_rev-vdW-DF2": {"apart": {"Rh(cod)(Cp)*": "no bond to the slab"}, "along_the_path": {"before": {"eV_against_the_top_on_the_structures_mesh": -0.23, "parting_Rh1–C26_Å": 2.22, "bonded": "Rh to 3 Rh; C to 1 Rh (×4)"}, "top": {"eV_against_the_top_on_the_structures_mesh": 0.0, "parting_Rh1–C26_Å": 2.97, "bonded": "Rh to 3 Rh; C to 1 Rh (×4)"}, "after": {"eV_against_the_top_on_the_structures_mesh": -0.13, "parting_Rh1–C26_Å": 3.75, "bonded": "Rh to 3 Rh; C to 1 Rh (×2)"}}, "at_the_top": {"bonds_to_the_slab_Å": {"Rh1–Rh(s)": [2.74, 2.76, 2.88], "C22–Rh(s)": [2.21], "C24–Rh(s)": [2.28], "C28–Rh(s)": [2.46], "C30–Rh(s)": [2.16]}, "own_bonds_Å": {"Rh1–C2": 2.15, "Rh1–C4": 2.16, "C2–C4": 1.41, "C4–C6": 1.52, "C6–C9": 1.54, "Rh1–C12": 2.16, "C9–C12": 1.51, "Rh1–C14": 2.18, "C12–C14": 1.41, "C14–C16": 1.52, "C2–C19": 1.51, "C16–C19": 1.55, "C22–C24": 1.44, "C24–C26": 1.44, "C26–C28": 1.41, "C22–C30": 1.46, "C28–C30": 1.44}, "bader_charge_e": -0.21, "bader_charges_e": {"Rh1": 0.26, "C2": -0.07, "C4": -0.09, "C6": 0.03, "C9": 0.02, "C12": -0.08, "C14": -0.09, "C16": 0.04, "C19": 0.05, "C22": -0.1, "C24": -0.09, "C26": -0.05, "C28": -0.08, "C30": -0.12}, "work_function_eV": {"the_layer_alone": 3.48, "with_it": 3.36}, "wavenumbers_cm-1": "95i 39 51 79 86 99 106 139 160 172 180 232 248 250 263 310 317 334 362 427 471 482 559 560 578 648 693 697 744 752 762 777 785 787 803 811 835 844 848 865 869 912 931 958 963 974 992 1000 1042 1046 1051 1066 1075 1147 1158 1170 1183 1211 1219 1240 1266 1271 1298 1301 1308 1312 1337 1343 1374 1398 1415 1431 1433 1448 1453 1459 2876 2890 2897 2907 2931 2935 2957 2966 2977 2991 3021 3029 3052 3062 3088 3159 3236", "to_the_nearest_spectators_Å": ["H5–H(l) 2.11", "H3–H(l) 2.21", "Rh1–H(l) 2.33"], "structure_Å": "Rh1 0.00 0.00 1.49; C2 -0.04 1.40 3.13; H3 0.66 2.21 2.89; C4 -1.29 1.43 2.47; H5 -1.46 2.25 1.77; C6 -2.54 0.84 3.12; H7 -3.42 1.37 2.72; H8 -2.51 1.04 4.20; C9 -2.70 -0.68 2.85; H10 -3.05 -1.20 3.77; H11 -3.50 -0.82 2.10; C12 -1.46 -1.35 2.33; H13 -1.62 -2.14 1.58; C14 -0.29 -1.41 3.13; H15 0.40 -2.23 2.95; C16 -0.24 -0.75 4.50; H17 -1.23 -0.86 4.98; H18 0.45 -1.31 5.15; C19 0.16 0.75 4.48; H20 -0.41 1.30 5.25; H21 1.22 0.85 4.76; C22 4.34 -0.89 1.31; H23 5.35 -1.19 1.02; C24 3.48 -1.57 2.23; H25 3.68 -2.53 2.69; C26 2.60 -0.58 2.80; H27 1.97 -0.75 3.65; C28 2.88 0.67 2.21; H29 2.50 1.63 2.54; C30 3.94 0.52 1.26; H31 4.65 1.30 0.96; Rh(s) -0.05 1.19 -0.98; Rh(s) 0.38 -1.37 -0.88; Rh(s) 2.32 0.41 -0.17; Rh(s) 2.98 -2.12 0.07; H(l) -2.70 3.59 0.70; H(l) 0.03 3.96 1.68; H(l) -2.07 0.60 0.61"}}, "notes": ["Rh(cod)(Cp)* is bound differently on the clean face (Rh to 5 Rh; C to 1 Rh (×5)), so the two faces' values are of unlike states.", "In RPBE the reactant lies above the free molecule at this structure, so barriers and rates from that state mean little there."], "doubts": ["Some of these results are doubtful; see the notes after them."], "notes_on_the_results": {"doubts": ["Rh(cod)(Cp)* on the clean face has a ring that lies on the slab, and holds its Rh by only one carbon, so it's well on the way to splitting."]}, "run_times": ["a search for a fragment's layers with the learned potential PET-MAD (200 atoms): 6,459 s on 16 vCPUs (Intel Xeon).", "anneals by molecular dynamics, and relaxations with a learned potential, and not DFT (148 atoms): 104 s on one shared H100.", "relaxations with a learned potential, and not DFT (148 atoms): 1 s on one shared H100.", "rev-vdW-DF2 relaxation of a slab in our DFT code, 4 runs (148 atoms): 178 to 219 s each on 16 vCPUs (AMD EPYC).", "rev-vdW-DF2 single point on a slab in our DFT code, with a search for lower electronic states, 4 runs (148 to 179 atoms): 104 to 1,156 s each on 16 vCPUs (AMD EPYC, Intel Xeon).", "a search for a fragment's poses with the learned potential PET-MAD (151 atoms): 1,930 s on 16 vCPUs (Intel Xeon).", "a search for a step's saddles with the learned potential PET-MAD, 2 runs (151 to 179 atoms): 3,161 to 7,673 s each on 16 vCPUs (Intel Xeon).", "a search for a fragment's poses among spectators with the learned potential PET-MAD (179 atoms): 2,354 s on 16 vCPUs (Intel Xeon).", "rev-vdW-DF2 search for a saddle and its ends in our DFT code, with the learned potential PET-MAD choosing the steps, 2 runs (179 atoms): 3,120 to 34,652 s each on 16 vCPUs (Intel Xeon).", "r²SCAN+rVV10 single point on a slab in our DFT code, with a search for lower electronic states, 2 runs (148 to 179 atoms): 378 to 408 s each on 16 vCPUs (AMD EPYC, Intel Xeon).", "optB88-vdW single point on a slab in our DFT code, with a search for lower electronic states, 2 runs (148 to 179 atoms): 132 to 531 s each on 16 vCPUs (Intel Xeon).", "RPBE single point on a slab in our DFT code, with a search for lower electronic states, 2 runs (148 to 179 atoms): 94 to 160 s each on 16 vCPUs (AMD EPYC, Intel Xeon).", "rev-vdW-DF2 relaxation of a held top in our DFT code, with the learned potential PET-MAD choosing the steps (179 atoms): 231 s on 16 vCPUs (AMD EPYC).", "rev-vdW-DF2 force constants of an adsorbate by finite differences in our DFT code, 6 runs (179 atoms): 2,423 to 4,094 s each on 16 vCPUs (AMD EPYC, Intel Xeon)."]}